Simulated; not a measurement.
{"formula": "MgAgAl3", "space_group": "P-1", "property": "relaxed structure and formation energy", "method": {"name": "r²SCAN", "program": "dft", "known_error": "On alloys and other crystals with few anions or none in our tests, it missed measured formation enthalpies by 0.05 eV per atom and volumes by 1.5% on average. Its competing phases and elements may have used any of our builds. Put on one zero, their energies agreed within 0.13 meV per atom in nine of ten, but about one magnetic run in fifty ended in another state."}, "notes": ["The hull is built from a list of measured and predicted phases of these elements, in the same method. Most of those were relaxed by a learned potential and then loosely by DFT, which in a few left the potential's cell as it was.", "In our tests the cohesive energies of 22 transition metals missed by 0.4 eV per atom on average, and a compound carries its elements' errors in proportion.", "The states at the Fermi level are averaged over about 0.1 eV.", "A label such as Ag1 counts that element's sites, in the structure's order.", "The crystal's structure is within 0.1 Å of space group C2/m.", "The formation energy is relative to hcp Mg, fcc Ag and fcc Al."], "caution": "Some of these results are doubtful; see the notes after them.", "values": {"formation_energy_eV_per_atom": 0.017, "energy_above_hull_meV_per_atom": 109, "cohesive_energy_eV_per_atom": 3.05, "band_gap_eV": 0.0, "states_at_fermi_level_per_eV_per_atom": 0.32, "unenhanced_sommerfeld_coefficient_mJ_per_K2_per_mol_of_atoms": 0.76, "density_g_per_cm3": 3.97, "volume_Å3_per_atom": 17.82, "magnetic_order": "none", "dimensions_of_bonding": 3, "is_polar": false, "nearest_neighbours_Å": {"Al–Al": 2.62, "Ag–Ag": 2.67, "Ag–Al": 2.67, "Mg–Al": 2.97}, "neighbours": {"Mg": "9 Al at 2.97 to 3.15 Å, 2 Mg at 3.12 and 3.30 Å and 4 Ag (2 at 3.13, 1 at 3.17 and 1 at 3.18 Å)", "Ag1": "2 Ag at 2.67 Å, 6 Al (4 at 2.67 and 2 at 2.79 Å) and 4 Mg (2 at 3.17 and 2 at 3.18 Å) [icosahedron]", "Ag2": "2 Ag at 2.67 Å, 6 Al (4 at 2.73 and 2 at 2.81 Å) and 4 Mg at 3.13 Å [icosahedron]", "Al1": "6 Al at 2.62 to 3.15 Å, 2 Ag at 2.67 and 2.73 Å and 3 Mg (1 at 3.07, 1 at 3.13 and 1 at 3.14 Å)", "Al2": "2 Ag at 2.79 and 2.81 Å, 8 Al at 2.79 to 3.15 Å and 3 Mg (1 at 2.97, 1 at 3.13 and 1 at 3.14 Å)", "Al3": "6 Al at 2.62 to 3.15 Å, 2 Ag at 2.67 and 2.73 Å and 3 Mg (1 at 3.08, 1 at 3.12 and 1 at 3.15 Å)"}, "lowest_mixture_of_other_formulas": [{"formula": "MgAgAl", "space_group": "Cmcm", "share_of_atoms": 0.6, "formation_energy_eV_per_atom": -0.153, "structure_is_from": "our own calculations"}, {"formula": "Al", "share_of_atoms": 0.4}], "energy_above_that_mixture_meV_per_atom": 109}, "structure": {"cell": {"a": 5.425, "b": 5.336, "c": 6.94, "alpha": 75.75, "beta": 66.99, "gamma": 89.79}, "sites": [["Mg", "2i", 0.4279, 0.2139, 0.1451], ["Ag", "1a", 0, 0, 0], ["Ag", "1c", 0, 0.5, 0], ["Al", "2i", 0.1059, 0.6629, 0.3064], ["Al", "2i", 0.1986, 0.8829, 0.6001], ["Al", "2i", 0.4107, 0.3357, 0.6931]], "relaxed_in": "r²SCAN", "before_relaxation": {"source": "a calculated one from the Alexandria database", "space_group": "P-1", "cell": {"a": 5.32, "b": 5.543, "c": 6.856, "alpha": 72.69, "beta": 70.99, "gamma": 86.56}, "sites": [["Mg", "2i", 0.4328, 0.2018, 0.1402], ["Ag", "1a", 0, 0, 0], ["Ag", "1c", 0, 0.5, 0], ["Al", "2i", 0.1668, 0.6273, 0.3071], ["Al", "2i", 0.1806, 0.8835, 0.6009], ["Al", "2i", 0.3587, 0.3143, 0.6616]]}}, "notes_on_the_results": {"notes": ["DFT reaches this structure both by itself and after a learned potential has taken the relaxation's first steps. No distortion of lower symmetry was looked for, except any that an order of spins or orbitals brings, so the crystal may be unstable against one.", "The crystal's relaxation moved far from the starting structure.", "Another structure of this formula, one built by analogy with a form of SrAgAl₃, in space group I4mm, lies 24 meV per atom below the crystal. That structure has a formation energy of −0.007 eV per atom and 18.9 Å³ per atom, and is listed with 5 atoms in its primitive cell. On its own mesh of k-points, that structure's gap is zero in r²SCAN.", "No moments survive from a start with parallel spins."]}, "run_times": {"relaxation_and_ground_state": ["The learned potential PET-MAD, first guess at the structure, which DFT may not use (10 atoms): 12 s on 4 vCPUs (Intel Xeon).", "r²SCAN single point, 2 runs (10 atoms, spin-polarised): 18 s (60 k-points) and 18 s (48 k-points) on 4 vCPUs (Intel Xeon).", "r²SCAN single point, 4 runs (10 atoms, 200 k-points, light settings): from 5 s to 18 s (spin-polarised) on 16 vCPUs (Intel Xeon), summing to 39 s.", "r²SCAN relaxation, 6 runs (10 atoms): from 11 s (245 k-points, 10 steps) to 51 s (567 k-points, 6 steps) on 16 vCPUs, summing to 2.5 min.", "r²SCAN single point with band energies (10 atoms, 280 k-points, bands at 682 k-points): 19 s on 16 vCPUs (Intel Xeon).", "Together these used 59 vCPU-minutes."]}}